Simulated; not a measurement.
{"material": "amorphous As₂₄Sb₂₄Te₂₉Se₂₃", "nominal_atomic_percent": {"As": 24.0, "Sb": 24.0, "Se": 23.0, "Te": 29.0}, "how_its_cells_were_made": "A learned potential (a NEP) cooled 6 melts of about 100 atoms (starting temperature 1200 K) at 0.7 K/ps, under 0.3 GPa, and another, PET-MAD, annealed them. VASP, in r²SCAN+rVV10 without spin, then relaxed each glass's atoms and volume at 0 K. The melts were cooled under a load, which was chosen to bring six trial glasses near their measured densities. So fast a quench leaves more disorder than a real glass has, and the composition may really crystallise or unmix.", "cell": "Number 2 of 6. One cell's values scatter about the glass's.", "atoms_in_the_cell": {"As": 24, "Sb": 24, "Se": 23, "Te": 29}, "structure": {"method": "A learned potential's quench, last relaxed in r²SCAN+rVV10 by our DFT code.", "cubic_cell_side_angstrom": 14.696, "positions_angstrom": {"As": [[1.53, 9.0, 14.42], [13.54, 8.47, 3.05], [7.15, 8.41, 13.71], [3.47, 0.25, 4.39], [12.74, 6.79, 4.76], [7.97, 6.74, 0.66], [13.97, 13.88, 14.69], [11.56, 13.34, 14.33], [5.9, 5.48, 2.34], [14.65, 11.94, 1.4], [2.17, 1.97, 9.93], [12.15, 12.03, 12.27], [7.78, 11.85, 6.35], [4.78, 2.71, 0.41], [10.16, 7.47, 1.57], [11.72, 14.11, 10.89], [14.52, 12.76, 12.54], [14.09, 0.1, 11.13], [2.61, 2.07, 14.03], [12.2, 2.28, 1.28], [8.34, 2.12, 1.91], [14.55, 5.17, 4.19], [4.86, 7.72, 1.91], [11.83, 4.47, 2.34]], "Sb": [[9.21, 9.87, 12.88], [9.25, 6.37, 10.78], [14.31, 7.67, 6.76], [5.05, 13.53, 14.33], [2.57, 0.06, 7.99], [5.96, 1.9, 11.31], [0.86, 2.38, 2.8], [7.65, 0.48, 5.31], [5.95, 3.29, 7.5], [10.76, 4.99, 7.82], [8.03, 13.2, 11.84], [4.94, 9.23, 9.24], [4.98, 10.57, 4.13], [1.42, 7.45, 10.21], [14.01, 12.0, 5.2], [13.06, 1.8, 7.54], [9.28, 1.24, 8.9], [8.22, 7.86, 8.43], [8.24, 12.28, 2.32], [5.86, 6.23, 4.97], [14.57, 4.05, 12.0], [1.54, 10.8, 8.17], [11.68, 12.29, 8.33], [2.34, 10.6, 12.41]], "Se": [[6.91, 7.26, 11.63], [10.81, 8.12, 11.89], [4.19, 3.26, 9.63], [11.6, 2.49, 9.59], [12.46, 10.46, 6.62], [14.04, 10.03, 0.01], [14.35, 3.01, 0.49], [3.62, 8.32, 11.51], [12.16, 3.75, 6.01], [3.0, 8.65, 7.63], [3.79, 7.66, 4.12], [0.2, 9.74, 10.24], [4.49, 4.11, 5.53], [6.53, 2.01, 3.51], [6.1, 11.7, 12.78], [1.28, 5.8, 6.03], [8.16, 3.08, 10.44], [5.4, 0.77, 6.79], [6.08, 12.97, 3.6], [6.29, 9.94, 6.38], [2.4, 4.04, 12.67], [6.76, 9.12, 2.58], [8.77, 2.54, 6.61]], "Te": [[9.77, 0.07, 2.83], [3.3, 10.85, 0.45], [0.55, 6.71, 2.1], [11.26, 14.34, 6.48], [12.77, 6.62, 8.94], [11.57, 5.83, 0.05], [2.25, 14.68, 2.01], [2.93, 12.64, 5.49], [9.62, 6.98, 6.15], [3.67, 12.0, 9.52], [5.8, 4.47, 13.35], [11.1, 0.9, 13.0], [10.49, 9.9, 0.66], [12.43, 12.02, 2.84], [0.5, 3.89, 9.18], [6.56, 14.25, 9.63], [14.57, 6.83, 12.51], [1.67, 1.71, 5.79], [7.45, 0.41, 13.85], [9.43, 4.12, 3.27], [9.08, 11.17, 8.58], [13.1, 1.19, 3.49], [5.81, 6.39, 8.53], [8.63, 4.67, 13.9], [0.03, 13.66, 8.81], [3.31, 0.03, 12.4], [9.52, 11.03, 4.53], [3.48, 4.46, 1.9], [0.81, 9.83, 4.18]]}}, "density": {"method": "The volume that VASP's r²SCAN+rVV10 gave after the learned potential's quench.", "known_error": "It was about 4% under the measured density in 32 chalcogenide glasses and films.", "g_per_cm3": 5.36}, "thermal_conductivity": {"method": "Calculated by the harmonic theory of Allen and Feldman, in r²SCAN+rVV10 without spin, by our plane-wave PAW DFT code. That relaxed the cell's atoms again at its volume, to 0.003 eV/Å, and found its force constants by perturbation theory, at 300 eV and Γ. They were interpolated to 4×4×4 wavevectors, with the long-ranged forces of the Born charges. A mode's diffusivity sums its couplings to the others by the heat flux, and we gave that sum's delta function a Gaussian's standard deviation of 0.31 meV, which is four spacings of the lower half of the modes. The modes have Bose–Einstein statistics, and the structure is frozen at every temperature. Anharmonicity, the long free paths of sound waves, any electrons' heat and a film's interfaces are left out.", "known_error": "It usually reads low, and it failed its check on changes. For about 35 chalcogenide glasses and films at room temperature, it gave a median of about 0.75 of the measured value, and 0.6 to 1.15 for eight in ten. Most bulk selenides read about 0.7, as did Ge₂Sb₂Te₅, the best-measured film, while one laboratory's films and two Te-rich glasses mostly read high. It followed the changes among bulk Ge–Ga–Se glasses, but among like tellurides it did worse than assuming none. Other temperatures are unchecked, and many such glasses soften or crystallise below 600 K.", "at_300_k_w_per_m_k": 0.14, "along_x_y_and_z_at_300_k_w_per_m_k": [0.131, 0.154, 0.136], "by_temperature_w_per_m_k": {"100 K": 0.13, "150 K": 0.136, "200 K": 0.139, "250 K": 0.14, "300 K": 0.14, "400 K": 0.141, "500 K": 0.141, "600 K": 0.141}}, "dielectric_response": {"method": "Perturbation theory in r²SCAN+rVV10 by our DFT code, on one shifted k-point, with the ions' part from the harmonic modes at Γ. One soft mode can dominate that part in a cell.", "known_error": "These weren't checked against measurements, and defect levels in a quenched cell's gap can inflate them. In 99 chalcogenide cells the electronic constant was a median 6% above that of a method in VASP, and the static one 9%. In this cell, the program warned that the k-points may be too few for this response.", "electronic_dielectric_constant": 14.3, "static_dielectric_constant": 26.7, "mean_born_charges_e": {"As": 0.77, "Sb": 3.07, "Se": -2.03, "Te": -1.57}}, "run_times": ["r²SCAN+rVV10 relaxation, perturbation theory with a field and Allen–Feldman sums in our DFT code (100 atoms): 1,267 s on 16 vCPUs (AMD EPYC)."]}